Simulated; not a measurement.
{"formula": "BaSrAl4O8", "space_group": "P-31m", "property": "band gap under pressure", "method": {"name": "r²SCAN, from cells of slightly less and more volume with the shape and atoms relaxed, at 0 K", "program": "dft", "known_error": "In our tests of r²SCAN on nine mostly stiff crystals without moments, the gap's dE/d ln V was on average 1.0 eV from the measured one and its dE/dP 7 meV per GPa, though a soft crystal's error per GPa can be many times that."}, "notes": ["The remaining notes are on the crystal's structure and ground state.", "The gap in r²SCAN is typically 20 to 30% too narrow, by our tests."], "values": {"gap_slope_with_pressure_meV_per_GPa": 56.7, "gap_slope_with_log_volume_eV": -5.83, "least_direct_gap_slope_with_log_volume_eV": -5.83, "hydrostatic_bulk_modulus_GPa": 103}, "structure": {"cell": {"a": 5.27, "c": 7.903}, "sites": [["Ba", "1a", 0, 0, 0], ["Sr", "1b", 0, 0, 0.5], ["Al", "4h", "1/3", "2/3", 0.2212], ["O", "2c", "1/3", "2/3", 0], ["O", "6k", 0.3629, 0, 0.2871]], "relaxed_in": "r²SCAN", "starting_structure": "a calculated one from the Open Quantum Materials Database"}, "ground_state": {"method": "r²SCAN", "program": "dft", "energy_above_hull_meV_per_atom": 10, "band_gap_eV": 5.22, "magnetic_order": "none"}, "notes_on_the_results": {"notes": ["With 2% less and more volume (steps of 0.02 in ln V), and the shape and atoms relaxed, the pressure changes by +2.17 and −1.95 GPa, which is a bulk modulus of 103 GPa. Each 1% of volume changes a by 0.26% and c by 0.48%.", "The r²SCAN gap changes by +118 meV when squeezed and by −115 meV when stretched, so dE/d ln V is −5.83 eV and dE/dP is 56.7 meV per GPa.", "The gap stays direct, so the least direct gap has nearly the same slope.", "The remaining notes are on the crystal's structure and ground state.", "The crystal lies 10 meV per atom above another structure of this formula, one from OQMD in space group Imm2."]}, "run_times": {"this_property": ["r²SCAN relaxation in a fixed cell, 5 runs (14 atoms, 245 k-points): from 5 s (1 step) to 10 s (4 steps) on 16 vCPUs (AMD EPYC), summing to 41 s.", "r²SCAN single point with band energies, 3 runs (14 atoms, 48 k-points, bands at 24 k-points): 10 to 12 s each on 4 vCPUs (AMD EPYC), summing to 32 s.", "Together these used 13 vCPU-minutes."]}}